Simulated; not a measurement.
{"formula": "Y2ScPdGa3Ge2", "space_group": "Amm2", "property": "electric field gradients and quadrupole couplings", "method": {"name": "r²SCAN", "program": "our DFT code", "known_error": "In our tests on 74 crystals, 83 quadrupole couplings of various elements lay typically 10% from the measured ones, and within 25% four times in five, though small ones can be far off."}, "notes": ["The gradients are for atoms at rest. Vzz is the tensor's principal value of largest size. A coupling is the size of eQVzz/h, for the isotope's tabulated quadrupole moment Q (Stone, IAEA, INDC(NDS)-0833, 2021). A site's number counts its element's sites in the structure's order.", "The gradient at Pd is what is left of large parts that cancel. In our repeats of gradients over 0.3 × 10²¹ V/m² that passed our other checks, our DFT code's and VASP's sizes differed by over a quarter at 3 of 36 sites of Pd and 12 of 55 of Pt."], "caution": "Some of these results are doubtful; see the notes after them.", "values": {"sites": {"Y": {"Vzz_1e21_V_per_m2": -1.19, "asymmetry": 0.34}, "Sc": {"Vzz_1e21_V_per_m2": -1.01, "asymmetry": 0.37, "isotope": "45Sc", "quadrupole_coupling_size_MHz": 5.35, "highest_NQR_line_MHz": 1.13}, "Pd": {"Vzz_1e21_V_per_m2": 2.43, "asymmetry": 0.18, "isotope": "105Pd", "quadrupole_coupling_size_MHz": 38.8, "highest_NQR_line_MHz": 11.6}, "Ga1": {"Vzz_1e21_V_per_m2": -5.31, "asymmetry": 0.8, "Vzz_axis": "along a", "isotope": "69Ga", "quadrupole_coupling_size_MHz": 22.0, "highest_NQR_line_MHz": 12.1}, "Ga2": {"Vzz_1e21_V_per_m2": -7.4, "asymmetry": 0.32, "Vzz_axis": "along a", "isotope": "69Ga", "quadrupole_coupling_size_MHz": 30.6, "highest_NQR_line_MHz": 15.6}, "Ge": {"Vzz_1e21_V_per_m2": -11.4, "asymmetry": 0.03, "isotope": "73Ge", "quadrupole_coupling_size_MHz": 54.0, "highest_NQR_line_MHz": 9.0}}}, "structure": {"cell": {"a": 4.182, "b": 11.67, "c": 7.039}, "sites": [["Y", "4d", 0, 0.206, 0], ["Sc", "2a", 0, 0, 0.3779], ["Pd", "2a", 0, 0, 0.7649], ["Ga", "2b", 0.5, 0, 0.0185], ["Ga", "4e", 0.5, 0.1201, 0.6681], ["Ge", "4e", 0.5, 0.1591, 0.2913]], "relaxed_in": "r²SCAN", "starting_structure": "a calculated one from the Open Quantum Materials Database"}, "ground_state": {"method": "r²SCAN", "program": "our DFT code", "energy_above_hull_meV_per_atom": 20, "magnetic_order": "none"}, "notes_on_the_results": {"notes": ["By Löwdin's projections, Ga1's p orbital along the axis of Vzz holds 0.92 electrons, and the two across it 0.69 each on average; Ga2's p orbital along the axis of Vzz holds 0.93 electrons, and the two across it 0.69 each on average. These counts move charge from anions to cations, so they compare only between sites with like neighbours, and to about 0.03 electron. In our tests such counts followed large changes of a gradient, but not always those of about 10%.", "At Y, Sc, Pd and Ge, a coarser mesh of k-points may change the gradient by up to a quarter, or by 0.04 × 10²¹ V/m² where it is small.", "Where the asymmetry is near 1, Vzz's sign and axis say little."]}, "run_times": {"this_property": ["Our DFT code, r²SCAN single point with electric field gradients, 2 runs (9 atoms): 19 s (1,056 k-points) and 39 s (2,304 k-points) on 16 vCPUs (AMD EPYC).", "Our DFT code, r²SCAN single point (9 atoms, 480 k-points): 32 s on 4 vCPUs (AMD EPYC).", "Together these used 18 vCPU-minutes."]}}